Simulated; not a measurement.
{"formula": "AgIr2F11", "space_group": "I4/mcm", "property": "refractive index and optical absorption", "method": {"name": "r²SCAN by independent particles, moved to HSE06's gap, without excitons, local fields, phonons or spin–orbit coupling", "program": "dft", "known_error": "In our test on PbTe, whose gap spin–orbit coupling nearly closes, this method falsely made it a solar cell of 28% efficiency."}, "notes": ["Spin–orbit coupling, which is left out, may change the gap and this spectrum.", "The onsets share the error of HSE06's gap. In our one test on a magnet of a 4d or 5d metal HSE06's gap was about 2 eV wider than the measured one, and in 44 magnetic insulators of 3d metals it missed by 0.7 eV on average.", "The remaining notes are on the crystal's structure and ground state.", "The ground state's band edges weren't searched for again with spin–orbit coupling, so its gap with that may be too wide. The ground state's two gaps alone don't show whether spin–orbit coupling has inverted the bands.", "With spin–orbit coupling a gap in r²SCAN is usually too narrow, unless the bands are inverted, so it needn't be nearer the real one than the gap without.", "The magnetic orders were compared without spin–orbit coupling, which is strong on Ir, and can change which is lowest.", "r²SCAN can choose the wrong magnetic order, or give one to a crystal that really has none."], "caution": "Some of these results are doubtful; see the notes after them.", "structure": {"cell": {"a": 9.002, "c": 10.402}, "sites": [["Ag", "4a", 0, 0, 0.25], ["Ir", "8h", 0.1566, 0.6566, 0], ["F", "4d", 0, 0.5, 0], ["F", "8h", 0.3015, 0.8015, 0], ["F", "32m", 0.0544, 0.237, 0.3716]], "relaxed_in": "r²SCAN", "starting_structure": "a calculated one from the Alexandria database"}, "values": {"refractive_index_at_long_wavelengths": 2.5, "electronic_permittivity": 6.42, "refractive_index_at_589_nm": 0.73, "refractive_index_at_589_nm_by_polarisation": {"across c": 0.01, "along c": 2.17}, "birefringence_at_long_wavelengths": 0.921, "birefringence_at_589_nm": 2.16, "abbe_number": null, "onset_of_direct_absorption_at_1_per_μm_eV": 1.76, "onset_above_band_gap_eV": 0.0, "onset_of_direct_absorption_at_10_per_μm_eV": 1.76, "direct_absorption_at_589_nm_per_μm": null, "efficiency_of_an_ideal_solar_cell_0.5_μm_thick_by_direct_absorption_percent": 26.0}, "ground_state": {"method": "r²SCAN", "program": "dft", "energy_above_hull_meV_per_atom": 26, "magnetic_order": "antiferromagnetic"}, "notes_on_the_results": {"notes": ["Spin–orbit coupling takes much of r²SCAN's gap, so this spectrum, which lacks it, may be far from the real one.", "Every transition is moved up by 1.54 eV, which makes the least direct gap 1.76 eV, as in HSE06. That is also its band gap, to within 0.02 eV.", "The transition across r²SCAN's least direct gap is weak: its Kane energy 2|p|²/m is 0.07 eV, as a mean over polarisations (0.10 across c and 0.00 along c). That is summed over the 3 transitions within about 0.03 eV of the lowest. No transition at that point up to 3.0 eV higher has a mean Kane energy of 1 eV. But absorption is strong just above that gap, so the transition across the least direct gap doesn't describe the edge.", "Some polarisation reaches 1 per μm at 1.76 eV, and at 2.19 eV all of them do, a spread of 0.43 eV. By axis, it is first reached at 1.76 eV across c and 2.19 eV along c. In between, the strongest absorption falls back to 0.00 per μm, at 2.06 eV.", "Up to 9 eV, the mean ε₂, smoothed by 0.1 eV, has peaks of 32 at 1.9 eV, 3.0 at 2.7 eV, 1.7 at 4.6 eV and 5.6 at 5.5 eV.", "Light of 589 nm lies above the direct gap, so the index there is the real part of a complex one, which we haven't tested and which can change fast with the wavelength. The mean index doesn't rise from 656 nm to 486, where it is 5.03 and 1.19, so it has no Abbe number.", "The mean indices, the absorption, its onsets and the efficiency are from n and k averaged over the three principal polarisations, whose permittivities are the eigenvalues of the complex tensor. The electronic permittivity is the mean of those eigenvalues in the static limit, and so needn't be the mean index squared. At 589 nm the three polarisations have indices of 0.01, 0.01 and 2.17, and coefficients 4πk/λ of 83, 83 and under 0.01 per μm. Where the polarisations differ much, a real film or powder can be far from their mean, depending on its grains' size and orientation. For the first and second polarisations, ε₁ is negative, and a flat face would reflect nearly all of the light, so the coefficient says how fast light dies away inside the crystal, and not how much of a beam is absorbed. No mean absorption is given at that wavelength, since at least one polarisation both absorbs and has a negative ε₁, with a reflectance of over 90%, so its coefficient is no fair measure of its absorption. Strong transitions at lower photon energies push at least one polarisation's ε₁ near or below zero there. Local fields and those transitions' lifetimes would move and weaken that resonance, so the values at this wavelength are only rough.", "Sunlight (AM1.5G) offers 20.9 mA/cm² above the band gap of 1.75 eV, of which a film 500 nm thick on a mirror, with no reflection at its front, absorbs 19.5. With only the radiative loss of a perfect absorber with that gap, a film's efficiency would be 26.0%. That is as uncertain as the absorption near the edge.", "At photon energies where a polarisation has a negative ε₁ and an ε₂ under 0.05, it reflects light and hardly absorbs it, so its k counts as zero in the absorption, the onsets and the efficiency. That holds for a uniform film, and for these smeared lines, which have no far tails. Lines with tails could absorb much of that light, and so could a film of very fine grains, unless all three ε₁ are negative. Counting that k would raise the efficiency from 26.0 to 27.5%. Part of the solar current comes from photon energies at which a polarisation has a negative ε₁, and a flat face would reflect over 90% of its light. Leaving those k out would lower the efficiency from 26.0 to 20.7%.", "The shift exceeds the gap that it corrects, so the strength of the absorption near the edge is uncertain. Where that absorption is strong, the index is uncertain too, even at long wavelengths. In a magnet one shift for all transitions is crude, and those within an ion's own shell, which colour many such crystals, are missing. If p, d or f levels of Ir form a band edge, spin–orbit coupling mixes them, which can brighten a weak or forbidden transition, though not one that parity forbids, and can shrink the spread between polarisations.", "The remaining notes are on the crystal's structure and ground state.", "Without a U, the gap in r²SCAN of a compound with moments on an open d shell can be several times too narrow."]}, "run_times": {"this_property": ["HSE06 single point with band energies, 2 runs (56 atoms, 8 k-points, bands at 5 k-points, spin-polarised): 60 s to 2.3 min each on 32 vCPUs (AMD EPYC).", "PBEsol+U single point, 4 runs (56 atoms, 4 k-points, spin-polarised): 19 to 35 s each on 4 vCPUs (AMD EPYC), summing to 1.8 min.", "PBEsol+U search for the lowest filling of the orbitals (56 atoms, 4 k-points, spin-polarised, light settings): 4.9 min on 16 vCPUs (AMD EPYC).", "PBEsol+U single point (56 atoms, 4 k-points, spin-polarised): 45 s on 4 vCPUs (AMD EPYC).", "r²SCAN single point with independent-particle optics (56 atoms, 48 k-points, 475 bands, k·p interpolation between the k-points, spin-polarised): 2.7 min on 16 vCPUs (AMD EPYC).", "r²SCAN single point with independent-particle optics (56 atoms, 48 k-points, 1 k-point for the optics, 104 empty bands, spin-polarised): 60 s on 16 vCPUs (AMD EPYC).", "Together these used 4.2 vCPU-hours."]}}